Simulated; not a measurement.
{"formula": "C14H11KO4", "space_group": "C2/c", "property": "electric field gradients and quadrupole couplings", "method": {"name": "r²SCAN+rVV10", "program": "dft", "known_error": "In our tests on 74 crystals, 83 quadrupole couplings of various elements lay typically 10% from the measured ones, and within 25% four times in five, though small ones can be far off."}, "notes": ["The gradients are for atoms at rest. Vzz is the tensor's principal value of largest size. A coupling is the size of eQVzz/h, for the isotope's tabulated quadrupole moment Q (Stone, IAEA, INDC(NDS)-0833, 2021). A site's number counts its element's sites in the structure's order.", "Our tests had no ²H. Where water or a CH₃, NH₃ or NH₄ group turns, a measured coupling is an average, and can be far smaller.", "The remaining notes are on the crystal's structure and ground state.", "The gap in r²SCAN+rVV10 is typically 20 to 30% too narrow, by our tests."], "caution": "Some of these results are doubtful; see the notes after them.", "structure": {"cell": {"a": 29.239, "b": 3.704, "c": 11.018, "beta": 96.48}, "sites": [["K", "4e", 0, 0.3243, 0.25], ["H", "4a", 0, 0, 0], ["H", "8f", 0.104, -0.0127, 0.2157], ["H", "8f", 0.1348, 0.4371, 0.8763], ["H", "8f", 0.1847, 0.0765, 0.3029], ["H", "8f", 0.2163, 0.4688, 0.464], ["H", "8f", 0.2411, 0.3464, 0.1772], ["C", "8f", 0.0667, 0.1448, 0.9835], ["C", "8f", 0.1147, 0.2063, 0.0401], ["C", "8f", 0.1285, 0.1076, 0.1609], ["C", "8f", 0.1464, 0.3594, 0.9696], ["C", "8f", 0.174, 0.158, 0.2095], ["C", "8f", 0.1917, 0.4108, 0.0187], ["C", "8f", 0.2056, 0.3086, 0.1387], ["O", "8f", 0.0379, 0.0268, 0.0556], ["O", "8f", 0.0557, 0.2024, 0.8729]], "relaxed_in": "r²SCAN+rVV10", "starting_structure": "a measured one from the Crystallography Open Database"}, "values": {"sites": {"K": {"Vzz_1e21_V_per_m2": 1.15, "asymmetry": 0.41, "Vzz_axis": "at 82° to its shortest bond (to O)", "isotope": "39K", "quadrupole_coupling_size_MHz": 1.67, "highest_NQR_line_MHz": 0.858}, "H1": {"Vzz_1e21_V_per_m2": -0.26, "asymmetry": 0.84, "isotope": "2H", "quadrupole_coupling_size_MHz": 0.018, "highest_NQR_line_MHz": 0.017}, "H2": {"Vzz_1e21_V_per_m2": 2.76, "asymmetry": 0.04, "isotope": "2H", "quadrupole_coupling_size_MHz": 0.191, "highest_NQR_line_MHz": 0.145}, "H3": {"Vzz_1e21_V_per_m2": 2.85, "asymmetry": 0.03, "isotope": "2H", "quadrupole_coupling_size_MHz": 0.197, "highest_NQR_line_MHz": 0.149}, "H4": {"Vzz_1e21_V_per_m2": 2.87, "asymmetry": 0.06, "isotope": "2H", "quadrupole_coupling_size_MHz": 0.198, "highest_NQR_line_MHz": 0.152}, "H5": {"Vzz_1e21_V_per_m2": 2.89, "asymmetry": 0.06, "isotope": "2H", "quadrupole_coupling_size_MHz": 0.2, "highest_NQR_line_MHz": 0.153}, "H6": {"Vzz_1e21_V_per_m2": 2.88, "asymmetry": 0.05, "isotope": "2H", "quadrupole_coupling_size_MHz": 0.199, "highest_NQR_line_MHz": 0.152}, "C1": {"Vzz_1e21_V_per_m2": 3.89, "asymmetry": 0.54}, "C2": {"Vzz_1e21_V_per_m2": 2.37, "asymmetry": 0.54}, "C3": {"Vzz_1e21_V_per_m2": 3.49, "asymmetry": 0.08}, "C4": {"Vzz_1e21_V_per_m2": 3.39, "asymmetry": 0.05}, "C5": {"Vzz_1e21_V_per_m2": 2.86, "asymmetry": 0.16}, "C6": {"Vzz_1e21_V_per_m2": 2.82, "asymmetry": 0.19}, "C7": {"Vzz_1e21_V_per_m2": 3.11, "asymmetry": 0.19}, "O1": {"Vzz_1e21_V_per_m2": 10.7, "asymmetry": 0.55, "isotope": "17O", "quadrupole_coupling_size_MHz": 6.6, "highest_NQR_line_MHz": 1.88}, "O2": {"Vzz_1e21_V_per_m2": -14.1, "asymmetry": 0.32, "isotope": "17O", "quadrupole_coupling_size_MHz": 8.74, "highest_NQR_line_MHz": 2.57}}}, "ground_state": {"method": "r²SCAN+rVV10", "program": "dft", "energy_above_hull_meV_per_atom": 145, "magnetic_order": "none"}, "notes_on_the_results": {"notes": ["Where the asymmetry is near 1, Vzz's sign and axis say little.", "The remaining notes are on the crystal's structure and ground state.", "Its volume ends 5% smaller than in the measured structure from which it began. The calculation leaves out thermal and zero-point expansion."]}, "run_times": {"this_property": ["r²SCAN+rVV10 single point with electric field gradients (60 atoms, 80 k-points): 21 s on 16 vCPUs (AMD EPYC)."]}}